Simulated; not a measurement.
{"property": "XPS core-level shifts at a defect", "host": "zircon, ZrSiO₄", "formula": "ZrSiO4", "space_group": "I4_1/amd", "defect": "N on a site of O next to N on a site of O", "symbol": "N_O–N_O(0)", "charge": 0, "series": ["Core-level shifts of N in zircon, ZrSiO₄", "Core-level shifts of the host's atoms around a guest on a site of O next to N on a site of O in zircon, ZrSiO₄"], "method": "Every value is calculated by DFT, and not measured, in the plane-wave PAW program VASP 6.6.1. The cell has 180 sites, on a lattice from r²SCAN in our DFT code, with one mean-value k-point, a cutoff of 410 eV and the PAW files N, O, Si_GW and Zr_sv. The start is the lowest state of this charge in an earlier search of many sites, shapes and spins, in r²SCAN and HSE06. Its relaxation is in the meta-GGA r²SCAN, as a closed shell. That state's bonds, charges and core levels are used to choose at most three atoms, within 5.5 Å of the defect. On that structure, r²SCAN, the screened hybrid HSE06 and the GGA PBEsol give each one's binding energy as the difference of two total energies (ΔSCF), without and with a whole core hole. Its electron leaves the cell, the valence electrons relax, and the atoms and the other core electrons are held. The hole has no spin, and there is no spin–orbit coupling. Such an energy holds a constant of the PAW file, so only its shift is given, from a reference in the same supercell. Our own code aligns each cell with the perfect one by its far atoms' core levels, and takes out the potential of a charged defect's images, as Kumagai and Oba's point charges (Phys. Rev. B 89, 195205) in the crystal's calculated static permittivity. Bader charges are from critic2, with the smooth valence density summed in the whole density's basins, so they can differ from all-electron ones. The warm-ups start from neutral atoms' density, which in a charged cell draws a harmless warning from VASP's mixer (BRMIX).", "definitions": "A positive shift is to a higher binding energy. It's that between two peaks of one sample, with one Fermi level, in the limit of few defects. A defect that moves the Fermi level also moves all the peaks together, which isn't counted. A charged defect's own potential is counted, with no screening by free carriers or by a nearby defect of the other sign. The initial-state part is from the Kohn–Sham core level in the ground state, and the screening part is the rest, which is negative where the electrons screen the hole better than at the reference. The final state is the one that an SCF with a closed shell reached, and there are no satellites, widths or intensities. Few atoms lie beside a dilute defect, so a shift doesn't show that its peak could be seen. A small v is a vacancy.", "lab_check": "This method missed its lab check, whose mark was a mean miss of 25%. On 36 shifts of a host's atom with one or two known bonds changed, r²SCAN's mean miss was 0.63 eV, or 56% of the measured shifts' mean size (59% in HSE06 and 52% in PBEsol). Of the 34 that were measured at 0.3 eV or more, it gave 33 the right sign and 1 almost no shift, but it gave the smaller shift of Si–H in silicon the wrong sign. All are lines of O, C, Si, Ge or As, so no metal's line was checked, and none was measured at a lone defect in a bulk crystal. They are of the same bond at a surface, at an interface or in a film, where its strain, screening and charge differ. Our shift was too large in 13 of the 14 where our defect was charged (mostly O–H), and too small in 15 of the 22 where it was neutral. On 6 shifts between two forms of a guest, mostly in heavily doped or implanted samples, r²SCAN's mean miss was 2.55 eV (89%), with every sign right. Most of that miss is from two shifts in SiO₂ between forms of opposite charge, which it made about 2.5 times too large.", "known_error": "In our tests in r²SCAN, a cell about twice as large moved 35 shifts at 16 charged defects by a mean 0.02 eV (1.5% of their mean size) and at most 0.08, and 12 shifts at 6 neutral ones by a mean 0.04 eV (6%) and at most 0.15, at a deep defect in silicon. A cutoff of 600 eV with harder PAW files for the light elements moved 20 shifts by a mean 0.01 eV (0.7%). Like atoms' core levels in the perfect cells differ by up to 0.04 eV, and mostly by under 0.01, so a shift of under 0.1 eV means little. Searching 61 defects again, with three times the random moves, found a lower state at 7 of their 183 stable charges (4%).", "lines": [{"line": "N 1s", "atom": "N1", "which": "the defect's own N", "neighbours_in_r²SCAN": "1 N at 1.52 Å, 1 Si at 1.70 Å and 1 Zr at 2.07 Å", "Bader_charge_in_r²SCAN_e": -1.35, "against": "the line of N_O(-1) in the same crystal", "shift_eV": {"r²SCAN": 2.44, "HSE06": 2.47, "PBEsol": 2.36}, "agreement_between_methods": "The three methods agree on the sign. They span 0.11 eV, or 5% of their mean size.", "parts_in_r²SCAN_eV": {"initial_state": 2.27, "screening": 0.17}, "alignment_and_images_included_in_r²SCAN_eV": 0.25, "reference_sites_in_r²SCAN": [{"neighbours": "1 Si at 1.65 Å and 2 Zr at 2.03 to 2.15 Å", "Bader_charge_e": -1.87}]}, {"line": "N 1s", "atom": "N2", "which": "the defect's own N", "neighbours_in_r²SCAN": "1 N at 1.52 Å, 1 Si at 1.74 Å and 2 Zr at 2.24 to 2.27 Å", "Bader_charge_in_r²SCAN_e": -1.32, "against": "the line of N_O(-1) in the same crystal", "shift_eV": {"r²SCAN": 2.79, "HSE06": 2.85, "PBEsol": 2.72}, "agreement_between_methods": "The three methods agree on the sign. They span 0.13 eV, or 5% of their mean size.", "parts_in_r²SCAN_eV": {"initial_state": 2.65, "screening": 0.14}, "alignment_and_images_included_in_r²SCAN_eV": 0.25, "reference_sites_in_r²SCAN": [{"neighbours": "1 Si at 1.65 Å and 2 Zr at 2.03 to 2.15 Å", "Bader_charge_e": -1.87}]}, {"line": "Zr 3d", "atom": "Zr5", "which": "the Zr whose bonds the defect changes most, or one of several such, which is on or near a site of its own, 2.1 Å from the nearest part of the defect", "neighbours_in_r²SCAN": "2 N at 2.07 to 2.24 Å and 6 O at 2.10 to 2.41 Å", "Bader_charge_in_r²SCAN_e": 2.61, "against": "the line of Zr in the perfect crystal", "shift_eV": {"r²SCAN": -1.08, "HSE06": -1.14, "PBEsol": -1.01}, "agreement_between_methods": "The three methods agree on the sign. They span 0.13 eV, or 12% of their mean size.", "parts_in_r²SCAN_eV": {"initial_state": -0.92, "screening": -0.16}, "alignment_and_images_included_in_r²SCAN_eV": 0.0, "reference_sites_in_r²SCAN": [{"neighbours": "8 O at 2.13 to 2.28 Å", "Bader_charge_e": 2.75}]}], "structure_in_r²SCAN": {"shape": "One N lies 0.83 Å from a 3-fold site of O, with 1 N at 1.52 Å, 1 Si at 1.70 Å and 1 Zr at 2.07 Å. One N lies 0.57 Å from a 3-fold site of O, with 1 N at 1.52 Å, 1 Si at 1.74 Å and 2 Zr at 2.24 to 2.27 Å. Those two atoms are 1.52 Å apart.", "largest_force_eV_per_Å": 0.04, "triplet_above_the_closed_shell_at_this_structure_and_k_point_eV": 3.44, "nearest_and_most_shifted_atoms": {"columns": "atom, x, y and z (Å from the defect's middle), Bader charge (e), and initial-state shift (eV; N 1s, O 1s, Si 2p and Zr 3d) from its own site in the perfect crystal, or for one of the defect's own atoms from its reference", "rows": ["N1 -0.320 0.554 -0.407 -1.35 +2.27", "N2 0.320 -0.553 0.407 -1.32 +2.65", "Si3 -0.657 2.087 0.234 +3.15 -0.28", "Si4 -0.855 -0.992 1.608 +3.15 -0.21", "Zr5 -0.803 -1.183 -1.425 +2.61 -0.92", "Zr6 2.505 -1.055 0.082 +2.71 -0.13", "O7 -2.105 -1.222 0.607 -1.49 -0.33", "O8 1.338 -1.164 -1.837 -1.49 -0.23", "O9 0.495 2.373 1.339 -1.47 -0.17", "O10 -0.746 3.169 -0.989 -1.50 +0.16", "O11 -0.899 0.167 2.754 -1.48 -0.08", "O12 -1.949 2.213 1.231 -1.48 -0.16", "O13 2.591 1.025 -0.303 -1.48 -0.08", "O14 2.579 0.161 2.059 -1.49 -0.13", "O15 -0.778 0.144 -3.275 -1.49 +0.21", "O16 -0.668 -2.260 2.629 -1.49 -0.03", "O17 -0.751 4.308 -3.289 -1.48 +0.24", "Zr18 -0.761 5.488 -1.357 +2.75 +0.32"]}, "references": {"N_O(-1)": "One N lies on a 3-fold site of O, with 1 Si at 1.65 Å and 2 Zr at 2.03 to 2.15 Å."}, "primitive_cell_Å": ["3.3114 3.3114 2.9940", "-3.3114 -3.3114 2.9940", "3.3114 -3.3114 -2.9940"], "supercell_matrix": [[-3, -2, -2], [2, 0, -1], [0, -1, 2]], "nearest_image_Å": 13.8}, "run_times": ["r²SCAN relaxation in VASP, with core levels and a triplet's single point, 2 runs (180 atoms): 1,590 to 2,274 s each on 16 vCPUs (AMD EPYC).", "r²SCAN relaxation of the perfect cell in VASP, with core levels (180 atoms): 726 s on 16 vCPUs (AMD EPYC).", "r²SCAN single point in VASP, and its Bader charges in critic2, 3 runs (180 atoms): 317 to 892 s each on 16 vCPUs (AMD EPYC, Intel Xeon).", "r²SCAN single points without a core hole and with each, in VASP, from a semilocal warm-up, 4 runs (180 atoms): 768 to 2,203 s each on 16 vCPUs (AMD EPYC, Intel Xeon).", "HSE06 single point without a core hole, in VASP, from a semilocal warm-up, 3 runs (180 atoms): 1,275 to 1,669 s each on 16 vCPUs (AMD EPYC).", "HSE06 single point with a core hole, in VASP, from a semilocal warm-up, 6 runs (180 atoms): 1,510 to 1,931 s each on 16 vCPUs (AMD EPYC, Intel Xeon).", "PBEsol single points without a core hole and with each, in VASP, from a semilocal warm-up, 4 runs (180 atoms): 357 to 648 s each on 16 vCPUs (AMD EPYC, Intel Xeon).", "PBEsol single point without a core hole, in VASP, from a semilocal warm-up (180 atoms): 254 s on 16 vCPUs (AMD EPYC)."]}